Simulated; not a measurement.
{"formula": "HfZr5In6", "space_group": "Immm", "property": "electric field gradients and quadrupole couplings", "method": {"name": "r²SCAN", "program": "dft", "known_error": "In our tests on 74 crystals, 83 quadrupole couplings of various elements lay typically 10% from the measured ones, and within 25% four times in five, though small ones can be far off."}, "notes": ["The gradients are for atoms at rest. Vzz is the tensor's principal value of largest size. A coupling is the size of eQVzz/h, for the isotope's tabulated quadrupole moment Q (Stone, IAEA, INDC(NDS)-0833, 2021). A site's number counts its element's sites in the structure's order.", "Spin–orbit coupling is left out, which can move the gradients at and beside Hf and In. In our tests it moved some heavy elements' by next to nothing, and Bi's in Bi₂Se₃ by over half."], "caution": "Some of these results are doubtful; see the notes after them.", "values": {"sites": {"Hf": {"Vzz_1e21_V_per_m2": 15.1, "asymmetry": 0.0, "isotope": "177Hf", "quadrupole_coupling_size_MHz": 1229, "highest_NQR_line_MHz": 263}, "Zr1": {"Vzz_1e21_V_per_m2": 5.17, "asymmetry": 0.1, "isotope": "91Zr", "quadrupole_coupling_size_MHz": 22.0, "highest_NQR_line_MHz": 6.59}, "Zr2": {"Vzz_1e21_V_per_m2": 5.16, "asymmetry": 0.01, "isotope": "91Zr", "quadrupole_coupling_size_MHz": 22.0, "highest_NQR_line_MHz": 6.58}, "Zr3": {"Vzz_1e21_V_per_m2": 5.55, "asymmetry": 0.05, "isotope": "91Zr", "quadrupole_coupling_size_MHz": 23.6, "highest_NQR_line_MHz": 7.08}, "In1": {"Vzz_1e21_V_per_m2": -14.8, "asymmetry": 0.02, "Vzz_axis": "along b", "isotope": "115In", "quadrupole_coupling_size_MHz": 276, "highest_NQR_line_MHz": 46.1}, "In2": {"Vzz_1e21_V_per_m2": -14.8, "asymmetry": 0.01, "Vzz_axis": "along b", "isotope": "115In", "quadrupole_coupling_size_MHz": 276, "highest_NQR_line_MHz": 46.1}}}, "structure": {"cell": {"a": 4.438, "b": 8.862, "c": 13.323}, "sites": [["Hf", "2a", 0, 0, 0], ["Zr", "2d", 0.5, 0, 0.5], ["Zr", "4i", 0, 0, 0.3331], ["Zr", "4j", 0.5, 0, 0.1651], ["In", "4h", 0, 0.25, 0.5], ["In", "8l", 0, 0.25, 0.1664]], "relaxed_in": "r²SCAN", "starting_structure": "a calculated one from the Alexandria database"}, "ground_state": {"method": "r²SCAN", "program": "dft", "energy_above_hull_meV_per_atom": 0, "magnetic_order": "none"}, "notes_on_the_results": {"notes": ["By Löwdin's projections, In1's p orbital along the axis of Vzz holds 0.96 electrons, and the two across it 0.72 each on average; In2's p orbital along the axis of Vzz holds 0.96 electrons, and the two across it 0.72 each on average. These counts move charge from anions to cations, so they compare only between sites with like neighbours, and to about 0.03 electron. In our tests such counts followed large changes of a gradient, but not always those of about 10%.", "At Hf, Zr1, Zr2 and Zr3, a coarser mesh of k-points may change the gradient by up to a quarter, or by 0.04 × 10²¹ V/m² where it is small."]}, "run_times": {"this_property": ["r²SCAN single point with electric field gradients, 2 runs (12 atoms): 11 s (400 k-points) and 22 s (768 k-points) on 16 vCPUs (AMD EPYC).", "r²SCAN single point (12 atoms, 400 k-points): 18 s on 16 vCPUs (AMD EPYC).", "Together these used 14 vCPU-minutes."]}}